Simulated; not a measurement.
{"formula": "Hf4CuZn", "space_group": "P4/mmm", "property": "electric field gradients and quadrupole couplings", "method": {"name": "r²SCAN", "program": "dft", "known_error": "In our tests on 74 crystals, 83 quadrupole couplings of various elements lay typically 10% from the measured ones, and within 25% four times in five, though small ones can be far off."}, "notes": ["The gradients are for atoms at rest. Vzz is the tensor's principal value of largest size. A coupling is the size of eQVzz/h, for the isotope's tabulated quadrupole moment Q (Stone, IAEA, INDC(NDS)-0833, 2021). A site's number counts its element's sites in the structure's order.", "Spin–orbit coupling is left out, which can move the gradients at and beside Hf. In our tests it moved some heavy elements' by next to nothing, and Bi's in Bi₂Se₃ by over half."], "caution": "Some of these results are doubtful; see the notes after them.", "values": {"sites": {"Hf1": {"Vzz_1e21_V_per_m2": 0.47, "asymmetry": 0.0, "isotope": "177Hf", "quadrupole_coupling_size_MHz": 38.2, "highest_NQR_line_MHz": 8.18}, "Hf2": {"Vzz_1e21_V_per_m2": -2.78, "asymmetry": 0.0, "isotope": "177Hf", "quadrupole_coupling_size_MHz": 227, "highest_NQR_line_MHz": 48.5}, "Cu": {"Vzz_1e21_V_per_m2": -3.95, "asymmetry": 0.0, "Vzz_axis": "along c", "isotope": "63Cu", "quadrupole_coupling_size_MHz": 21.0, "highest_NQR_line_MHz": 10.5}, "Zn": {"Vzz_1e21_V_per_m2": -1.66, "asymmetry": 0.0, "isotope": "67Zn", "quadrupole_coupling_size_MHz": 4.91, "highest_NQR_line_MHz": 1.47}}}, "structure": {"cell": {"a": 3.185, "c": 11.265}, "sites": [["Hf", "2g", 0, 0, 0.3394], ["Hf", "2h", 0.5, 0.5, 0.1533], ["Cu", "1a", 0, 0, 0], ["Zn", "1d", 0.5, 0.5, 0.5]], "relaxed_in": "r²SCAN", "starting_structure": "a calculated one from the Alexandria database"}, "ground_state": {"method": "r²SCAN", "program": "dft", "energy_above_hull_meV_per_atom": 2, "magnetic_order": "none"}, "notes_on_the_results": {"notes": ["By Löwdin's projections, Cu's d orbitals hold 9.65 electrons, and dxy + dx²−y² − (dxz + dyz)/2 − dz² is −0.02, with z along the axis of Vzz. These counts move charge from anions to cations, so they compare only between sites with like neighbours, and to about 0.03 electron. A positive imbalance makes Vzz more positive, but uneven p orbitals, which aren't counted, often outweigh it.", "At Hf1, Hf2 and Zn, a coarser mesh of k-points may change the gradient by up to a quarter, or by 0.04 × 10²¹ V/m² where it is small."]}, "run_times": {"this_property": ["r²SCAN single point with electric field gradients (6 atoms, 3,240 k-points): 21 s on 16 vCPUs (AMD EPYC).", "r²SCAN single point with electric field gradients (6 atoms, 1,568 k-points): 28 s on 4 vCPUs (AMD EPYC).", "r²SCAN single point (6 atoms, 726 k-points): 23 s on 4 vCPUs (AMD EPYC).", "Together these used 9.0 vCPU-minutes."]}}